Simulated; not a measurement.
{"formula": "Cs3Li2NpBr9", "space_group": "P-3m1", "property": "relaxed structure and formation energy", "method": {"name": "r²SCAN+U (U = 1 eV on Np)", "program": "dft", "known_error": "On 18 oxides and halides of Np and Pu in our tests, each left out of the fit of its elements' energies, it missed measured formation enthalpies by 0.04 eV per atom on average, but, partly against estimated enthalpies, it put some halides 0.05 to 0.27 too low."}, "notes": ["A learned potential took the relaxation's first steps, and DFT finished it. No distortion of lower symmetry was looked for, except any that an order of spins or orbitals brings, so the crystal may be unstable against one.", "The values with spin–orbit coupling rest on a further run, with no atom moved and the spins started along c. All the others leave it out.", "The hull is built from a list of measured and predicted phases of these elements, in the same method. Most of those were relaxed by a learned potential and then loosely by DFT, which in a few left the potential's cell as it was.", "The energies of the metals with a U, and of O₂, F₂ and Cl₂, each have a shift that is fitted to measured formation enthalpies.", "In our tests on halides, partly against estimated enthalpies, the method favoured trivalent Np too much, by up to 0.25 eV per atom, which bears on the energy above the hull.", "A label such as Cs1 counts that element's sites, in the structure's order.", "The formation energy is relative to bcc Cs, bcc Li, Np's fitted energy and solid Br₂.", "Our list of phases has no other structure of this formula, so none was compared.", "The moments on neptunium are the spins alone, without the orbital moment, which opposes the spin and is usually as large or larger. The real moments on neptunium, and their order, may be quite different, or they may vanish.", "Neptunium has no stable isotope, so this crystal is radioactive.", "Its gap is called direct or indirect in the zone of the magnetic cell, which is twice as large as the crystal's primitive cell and folds its bands.", "The formation energy isn't corrected for spin–orbit coupling.", "In our tests on NpO₂ and PuO₂, the gap in r²SCAN+U was 0.9 to 1.4 eV too narrow (against the measured gaps in McCleskey et al., J. Appl. Phys. 113, 013515, 2013).", "r²SCAN+U can choose the wrong magnetic order, or give one to a crystal that really has none."], "caution": "Some of these results are doubtful; see the notes after them.", "structure": {"cell": {"a": 7.868, "c": 9.805}, "sites": [["Cs", "1a", 0, 0, 0], ["Cs", "2d", "1/3", "2/3", 0.3063], ["Li", "2d", "1/3", "2/3", 0.8988], ["Np", "1b", 0, 0, 0.5], ["Br", "3e", 0.5, 0, 0], ["Br", "6i", 0.1662, 0.8338, 0.6619]], "relaxed_in": "r²SCAN+U (U = 1 eV on Np)", "before_relaxation": {"source": "a calculated one from the Alexandria database", "space_group": "P-3m1", "cell": {"a": 7.988, "c": 10.02}, "sites": [["Cs", "1a", 0, 0, 0], ["Cs", "2d", "1/3", "2/3", 0.3051], ["Li", "2d", "1/3", "2/3", 0.9053], ["Np", "1b", 0, 0, 0.5], ["Br", "3e", 0.5, 0, 0], ["Br", "6i", 0.164, 0.836, 0.6593]]}}, "values": {"formation_energy_eV_per_atom": -1.874, "energy_above_hull_meV_per_atom": 17, "band_gap_eV": 1.57, "gap_is_direct": false, "least_direct_gap_eV": 1.61, "density_g_per_cm3": 4.32, "volume_Å3_per_atom": 35.04, "magnetic_order": "antiferromagnetic", "kind_of_order_is_decided_in_this_method": false, "net_moment_μB_per_formula_unit": 0.0, "band_gap_with_spin_orbit_eV": 1.5, "dimensions_of_bonding": 3, "is_polar": false, "nearest_neighbours_Å": {"Li–Br": 2.48, "Np–Br": 2.77, "Cs–Br": 3.77}, "neighbours": {"Cs1": "12 Br (6 at 3.93 and 6 at 4.02 Å) [CsBr₁₂ cuboctahedron]", "Cs2": "12 Br (3 at 3.77, 6 at 3.95 and 3 at 4.16 Å) and 1 Li at 4.00 Å [CsBr₁₂ cuboctahedron]", "Li": "6 Br (3 at 2.48 and 3 at 3.25 Å) [LiBr₆ octahedron, uneven bonds, angles 75 to 105°]", "Np": "6 Br at 2.77 Å [NpBr₆ octahedron]", "Br1": "2 Li at 2.48 Å (180° apart) and 4 Cs (2 at 3.77 and 2 at 3.93 Å)", "Br2": "1 Np at 2.77 Å, 1 Li at 3.25 Å and 4 Cs (2 at 3.95, 1 at 4.02 and 1 at 4.16 Å)"}, "lowest_mixture_of_other_formulas": [{"formula": "Cs2NpBr6", "space_group": "I4/mmm", "share_of_atoms": 0.6, "formation_energy_eV_per_atom": -1.923, "structure_is_from": "the Materials Project"}, {"formula": "CsLiBr2", "space_group": "P4/nmm", "share_of_atoms": 0.267, "formation_energy_eV_per_atom": -1.894, "structure_is_from": "the Materials Project"}, {"formula": "LiBr", "space_group": "P6_3mc", "share_of_atoms": 0.133, "formation_energy_eV_per_atom": -1.743, "structure_is_from": "the Materials Project"}], "energy_above_that_mixture_meV_per_atom": 17}, "notes_on_the_results": {"notes": ["Through its 6 Br, Li shares corners with 3 Li (Li–Br–Li 180°) and 3 Np. Through its 6 Br, Np shares corners with 6 Li. That count leaves out Cs.", "The LiBr in the mixture lies 7 meV per atom below its usual form, which is in space group Fm-3m (COD 9008664).", "The magnetic order is undecided, since the lowest states are too close to rank with confidence. The spins lie 7.9 Å or more apart and hardly couple, so they would be paramagnetic at all but the lowest temperatures.", "Occupations of the f shells' natural orbitals, out of 1 for each spin, with U = 1 eV on Np: Np, majority 1.00 × 3, 0.17, 0.16 × 2, 0.00 and minority 0.10 × 3, 0.03 × 3, 0.00. These 5f orbitals are found without spin–orbit coupling, which would mix them, so the real states are combinations of them.", "The electrons with a U may settle in several states, and this is the lowest that a search found in this cell."]}, "run_times": {"relaxation_and_ground_state": ["The learned potential PET-OMat, first guess at the structure, which DFT may not use (15 atoms): 7 s on 4 vCPUs (AMD EPYC).", "r²SCAN+U single point, 7 runs: from 16 s (15 atoms, 18 k-points, light settings) to 81 s (30 atoms, 9 k-points, spin-polarised, light settings) on 4 vCPUs (Intel Xeon), summing to 5.8 min.", "r²SCAN+U single point, 4 runs (30 atoms, spin-polarised, light settings): from 32 s (8 k-points) to 48 s (24 k-points) on 16 vCPUs (Intel Xeon), summing to 2.5 min.", "r²SCAN+U search for the lowest filling of the orbitals, 2 runs (spin-polarised, light settings): 30 s (15 atoms, 9 k-points) and 54 s (30 atoms, 4 k-points) on 4 vCPUs (Intel Xeon).", "r²SCAN+U relaxation, 4 runs (spin-polarised): from 44 s (15 atoms, 18 k-points, 7 steps) to 4.0 min (30 atoms, 72 k-points, 2 steps) on 16 vCPUs, summing to 7.4 min.", "r²SCAN+U single point with band energies, 3 runs (30 atoms, spin-polarised): from 56 s (8 k-points, bands at 12 k-points) to 4.0 min (72 k-points, bands at 33 k-points) on 16 vCPUs (Intel Xeon), summing to 8.3 min.", "r²SCAN+U+SOC single point with band energies (30 atoms, 8 k-points, bands at 12 k-points): 10 min on 16 vCPUs (Intel Xeon).", "Together these used 8.0 vCPU-hours."]}}